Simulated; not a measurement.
{"formula": "ScSbTe", "space_group": "I4/mmm", "property": "Mössbauer parameters", "of": {"nucleus": "121Sb"}, "method": {"name": "r²SCAN+rVV10", "program": "dft", "known_error": "In our tests its isomer shifts missed 16 measured ones by 0.5 mm/s on average, and its quadrupole couplings missed 83 measured ones of various elements, three of them Sb's, by 10% in the median."}, "notes": ["The parameters are for atoms at rest. Velocities are for the γ ray of 37.13 keV. The coupling is eQVzz, for the ground level's tabulated quadrupole moment Q of −543 mb (Stone, IAEA, INDC(NDS)-0833, 2021).", "The isomer shift is against InSb, from the density at the nucleus by a straight line that is fitted to the measured shifts of 16 sites. In our tests that line put InSb itself at +0.47 mm/s, and not at zero. How well it ranks similar crystals hasn't been tested.", "Spin–orbit coupling is left out, which can move the gradients at and beside Sb and Te. In our tests it moved some heavy elements' by next to nothing, and Bi's in Bi₂Se₃ by over half."], "values": {"sites": {"Sb": {"isomer_shift_mm_per_s": -1.29, "quadrupole_coupling_mm_per_s": 14.37, "Vzz_1e21_V_per_m2": -32.8, "asymmetry": 0.08, "Vzz_axis": "along c"}}}, "structure": {"cell": {"a": 4.132, "c": 17.845}, "sites": [["Sc", "4e", 0, 0, 0.1405], ["Sb", "4c", 0, 0.5, 0], ["Te", "4e", 0, 0, 0.3106]], "relaxed_in": "r²SCAN+rVV10", "starting_structure": "a calculated one from the Alexandria database"}, "ground_state": {"method": "r²SCAN+rVV10", "program": "dft", "energy_above_hull_meV_per_atom": 83, "magnetic_order": "none"}, "notes_on_the_results": {"notes": ["By Löwdin's projections, Sb's valence shell holds 1.69 s and 3.49 p electrons, of which the p orbital along the axis of Vzz holds 1.45 electrons, and the two across it 1.02 each on average. These counts move charge from anions to cations, so they compare only between sites with like neighbours, and to about 0.03 electron. In our tests such counts followed large changes of a gradient, but not always those of about 10%. In a few test crystals an s electron was worth about −19 mm/s of shift, and a p electron +1."]}, "run_times": {"this_property": ["r²SCAN+rVV10 single point with electric field gradients, 2 runs (6 atoms): 10 s (1,600 k-points) and 11 s (2,700 k-points) on 16 vCPUs (AMD EPYC).", "r²SCAN+rVV10 single point (6 atoms, 576 k-points): 17 s on 4 vCPUs (AMD EPYC).", "Together these used 6.7 vCPU-minutes."]}}